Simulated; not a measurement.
{"formula": "Ni2Pd8Zn", "space_group": "C2/m", "property": "relaxed structure and formation energy", "method": {"name": "r²SCAN", "program": "dft", "known_error": "On magnetic metals in our tests, it missed measured formation enthalpies by 0.08 eV per atom and volumes by 2% on average. Its competing phases and elements may have used any of our builds. Put on one zero, their energies agreed within 0.13 meV per atom in nine of ten, but about one magnetic run in fifty ended in another state."}, "notes": ["A learned potential took the relaxation's first steps, and DFT finished it. No distortion of lower symmetry was looked for, except any that an order of spins or orbitals brings, so the crystal may be unstable against one.", "The hull is built from a list of measured and predicted phases of these elements, in the same method. Most of those were relaxed by a learned potential and then loosely by DFT, which in a few left the potential's cell as it was.", "In our tests the cohesive energies of 22 transition metals missed by 0.4 eV per atom on average, and a compound carries its elements' errors in proportion.", "The states at the Fermi level are averaged over about 0.1 eV.", "A label such as Pd1 counts that element's sites, in the structure's order.", "The formation energy is relative to ferromagnetic fcc Ni, fcc Pd (ferromagnetic in r²SCAN, unlike the real metal; the moments lower that metal by about 10 meV per Pd atom) and hcp Zn.", "Our list of phases has no other structure of this formula, so none was compared.", "r²SCAN can give a metal moments that are too large, or that the real one lacks, and can choose the wrong order."], "values": {"formation_energy_eV_per_atom": -0.121, "energy_above_hull_meV_per_atom": 26, "cohesive_energy_eV_per_atom": 4.08, "band_gap_eV": 0.0, "states_at_fermi_level_per_eV_per_atom": 0.77, "unenhanced_sommerfeld_coefficient_mJ_per_K2_per_mol_of_atoms": 1.81, "density_g_per_cm3": 11.02, "volume_Å3_per_atom": 14.17, "magnetic_order": "ferromagnetic", "kind_of_order_is_decided_in_this_method": true, "net_moment_μB_per_formula_unit": 3.88, "dimensions_of_bonding": 3, "is_polar": false, "nearest_neighbours_Å": {"Ni–Pd": 2.59, "Pd–Zn": 2.65}, "neighbours": {"Ni": "10 Pd at 2.59 to 2.78 Å and 2 Ni at 2.77 Å [cuboctahedron]", "Pd1": "3 Ni at 2.65 Å, 8 Pd at 2.70 to 2.84 Å and 1 Zn at 2.74 Å [cuboctahedron]", "Pd2": "3 Ni (1 at 2.61 and 2 at 2.78 Å), 1 Zn at 2.65 Å and 8 Pd (4 at 2.71 and 4 at 2.72 Å) [cuboctahedron]", "Pd3": "3 Ni (1 at 2.59 and 2 at 2.63 Å), 7 Pd at 2.70 to 2.78 Å and 2 Zn at 2.80 Å [cuboctahedron]", "Pd4": "1 Ni at 2.70 Å, 2 Zn at 2.72 Å and 9 Pd at 2.72 to 2.78 Å [cuboctahedron]", "Zn": "12 Pd at 2.65 to 2.80 Å [cuboctahedron]"}, "shortest_distances_of_other_pairs_Å": {"Ni–Zn": 3.78, "Zn–Zn": 3.9}, "lowest_mixture_of_other_formulas": [{"formula": "NiPd3", "space_group": "P4/mmm", "share_of_atoms": 0.727, "formation_energy_eV_per_atom": -0.023, "structure_is_by_analogy": true}, {"formula": "Pd2Zn", "space_group": "Pnma", "share_of_atoms": 0.273, "formation_energy_eV_per_atom": -0.48, "structure_is_from": "the Materials Project"}], "energy_above_that_mixture_meV_per_atom": 26}, "structure": {"cell": {"a": 13.724, "b": 3.897, "c": 6.072, "beta": 106.28}, "sites": [["Ni", "4i", 0.2735, 0, 0.3604], ["Pd", "4i", 0.0973, 0, 0.4608], ["Pd", "4i", 0.1806, 0, 0.921], ["Pd", "4i", 0.3559, 0, 0.7995], ["Pd", "4i", 0.4551, 0, 0.2674], ["Zn", "2a", 0, 0, 0]], "relaxed_in": "r²SCAN", "before_relaxation": {"source": "a calculated one from the Alexandria database", "space_group": "C2/m", "cell": {"a": 13.847, "b": 3.926, "c": 6.148, "beta": 106.2}, "sites": [["Ni", "4i", 0.2739, 0, 0.3642], ["Pd", "4i", 0.0975, 0, 0.4592], ["Pd", "4i", 0.1813, 0, 0.9177], ["Pd", "4i", 0.3577, 0, 0.803], ["Pd", "4i", 0.4541, 0, 0.2682], ["Zn", "2a", 0, 0, 0]]}}, "run_times": {"relaxation_and_ground_state": ["The learned potential PET-OMat, first guess at the structure, which DFT may not use (11 atoms): 10 s on 4 vCPUs (AMD EPYC).", "r²SCAN single point, 2 runs (11 atoms): 26 s (72 k-points, spin-polarised) and 27 s (336 k-points, light settings) on 4 vCPUs.", "r²SCAN single point, 20 runs (spin-polarised): from 13 s (11 atoms, 336 k-points, light settings) to 1.9 min (44 atoms, 160 k-points) on 16 vCPUs (AMD EPYC), summing to 14 min.", "r²SCAN relaxation, 3 runs (spin-polarised, 4 steps): from 31 s (11 atoms, 240 k-points) to 52 s (22 atoms, 120 k-points) on 16 vCPUs (AMD EPYC), summing to 2.2 min.", "r²SCAN single point with band energies (11 atoms, 640 k-points, bands at 404 k-points, spin-polarised): 58 s on 16 vCPUs (AMD EPYC).", "Together these used 4.8 vCPU-hours."]}}